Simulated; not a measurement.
{"series": "dissociative adsorption, as the site's atoms change (reaction: SiHCl₃(g) → SiHCl₂* + Cl*; crystal: Si₀.₇₅Ge₀.₂₅; face: (001)-2×1; cover of the other sites: H; site: the two atoms of one dimer; strain: that of growth on Si)", "what_changes": "the site's atoms", "about": "These values are gathered from the members' own records, and the series may have further members that aren't given here. A pair of members is compared in the methods that have both. The methods disagree on it if two put it in opposite orders, each by more than any stated margin, and it's otherwise too close to tell if one is within that margin. Signs are counted likewise. A percentage is null where the mean size is within the margin. Agreement between methods doesn't show that they're right.", "quantities": [{"quantity": "the barrier from the lowest earlier minimum on the surface to the saddle, in eV", "methods_and_checks": [{"for": ["at the two atoms of one dimer (bare Ge and bare Ge)"], "about": "Plane-wave PAW DFT on slabs in the DFT code, with no zero-point terms. A learned potential proposed the structures, r²SCAN+rVV10 converged them, and any other method is a single point on those. This sort of step missed our check against measurements. Against 3 measured activation energies of hydrides' and HCl's sticking on Si(001) and Ge(001), with zero-point terms added and the lowest of our mechanisms for each, r²SCAN+rVV10 was off by 0.33 eV on average (98% of their mean size), and too low in each. On the same structures the error was 0.26 eV (77%) in HSE06-D3(BJ), 0.21 eV (62%) in rev-vdW-DF2, 0.19 eV (57%) in RPBE. An apparent activation energy of sticking is only a rough measure of the saddle's energy from the gas. RPBE has no dispersion term, so can put a state that dispersion binds, as it does a large adsorbed molecule, far too high. The methods' agreement is therefore also counted without it. A value “on a cluster” is a hybrid's on the slab, corrected to the named method on a cluster that is cut from it, and so isn't independent of that hybrid's."}, {"for": ["at the two atoms of one dimer (bare Si and bare Ge)", "at the two atoms of one dimer (bare Si and bare Si)"], "about": "Plane-wave PAW DFT on slabs in the DFT code, with no zero-point terms. A learned potential proposed the structures, r²SCAN+rVV10 converged them, and any other method is a single point on those. This sort of step missed our check against measurements. Against 3 measured activation energies of hydrides' and HCl's sticking on Si(001) and Ge(001), with zero-point terms added and the lowest of our mechanisms for each, r²SCAN+rVV10 was off by 0.33 eV on average (98% of their mean size), and too low in each. On the same structures the error was 0.26 eV (77%) in HSE06-D3(BJ), 0.21 eV (62%) in rev-vdW-DF2, 0.19 eV (57%) in RPBE. An apparent activation energy of sticking is only a rough measure of the saddle's energy from the gas. RPBE has no dispersion term, so can put a state that dispersion binds, as it does a large adsorbed molecule, far too high. The methods' agreement is therefore also counted without it."}], "members": [{"member": "at the two atoms of one dimer (bare Ge and bare Ge)", "r²SCAN+rVV10": 0.39, "HSE06-D3(BJ)": 0.39, "rev-vdW-DF2": 0.46, "RPBE": 0.55, "ωB97M-V on a cluster": 0.5}, {"member": "at the two atoms of one dimer (bare Si and bare Ge)", "r²SCAN+rVV10": 0.24, "HSE06-D3(BJ)": 0.23, "rev-vdW-DF2": 0.29, "RPBE": 0.4, "ωB97M-V": 0.29}, {"member": "at the two atoms of one dimer (bare Si and bare Si)", "r²SCAN+rVV10": 0.23, "HSE06-D3(BJ)": 0.21, "rev-vdW-DF2": 0.24, "RPBE": 0.3, "ωB97M-V": 0.24}], "agreement": {"margin": 0.03, "all methods but RPBE and ωB97M-V on a cluster": {"on_each_member's_sign": {"agree": 3, "disagree": 0}, "on_each_pair's_order": {"agree": 2, "disagree": 0, "too_close_to_tell": 1}}, "all methods": {"on_each_member's_sign": {"agree": 3, "disagree": 0}, "on_each_pair's_order": {"agree": 2, "disagree": 0, "too_close_to_tell": 1}}, "HSE06-D3(BJ) against r²SCAN+rVV10": {"on_each_member's_sign": {"agree": 3, "disagree": 0}, "on_each_pair's_order": {"agree": 2, "disagree": 0, "too_close_to_tell": 1}, "mean_difference": -0.01, "mean_absolute_difference_as_percent_of_the_mean_size": 3.5, "mean_absolute_difference_in_changes_between_members_as_percent_of_their_mean_size": 12.5}, "rev-vdW-DF2 against r²SCAN+rVV10": {"on_each_member's_sign": {"agree": 3, "disagree": 0}, "on_each_pair's_order": {"agree": 2, "disagree": 0, "too_close_to_tell": 1}, "mean_difference": 0.0433, "mean_absolute_difference_as_percent_of_the_mean_size": 15.1, "mean_absolute_difference_in_changes_between_members_as_percent_of_their_mean_size": 37.5}, "ωB97M-V against r²SCAN+rVV10": {"on_each_member's_sign": {"agree": 2, "disagree": 0}, "on_each_pair's_order": {"agree": 0, "disagree": 0, "too_close_to_tell": 1}, "mean_difference": 0.03, "mean_absolute_difference_as_percent_of_the_mean_size": 12.8, "mean_absolute_difference_in_changes_between_members_as_percent_of_their_mean_size": null}, "RPBE against r²SCAN+rVV10": {"on_each_member's_sign": {"agree": 3, "disagree": 0}, "on_each_pair's_order": {"agree": 2, "disagree": 0, "too_close_to_tell": 1}, "mean_difference": 0.13, "mean_absolute_difference_as_percent_of_the_mean_size": 45.3, "mean_absolute_difference_in_changes_between_members_as_percent_of_their_mean_size": 56.3}}}, {"quantity": "the largest rise on the whole way from the reactants to the products, any desorption included, in eV", "methods_and_checks": [{"for": ["at the two atoms of one dimer (bare Ge and bare Ge)"], "about": "Plane-wave PAW DFT on slabs in the DFT code, with no zero-point terms. A learned potential proposed the structures, r²SCAN+rVV10 converged them, and any other method is a single point on those. This sort of step missed our check against measurements. Against 3 measured activation energies of hydrides' and HCl's sticking on Si(001) and Ge(001), with zero-point terms added and the lowest of our mechanisms for each, r²SCAN+rVV10 was off by 0.33 eV on average (98% of their mean size), and too low in each. On the same structures the error was 0.26 eV (77%) in HSE06-D3(BJ), 0.21 eV (62%) in rev-vdW-DF2, 0.19 eV (57%) in RPBE. An apparent activation energy of sticking is only a rough measure of the saddle's energy from the gas. RPBE has no dispersion term, so can put a state that dispersion binds, as it does a large adsorbed molecule, far too high. The methods' agreement is therefore also counted without it. A value “on a cluster” is a hybrid's on the slab, corrected to the named method on a cluster that is cut from it, and so isn't independent of that hybrid's."}, {"for": ["at the two atoms of one dimer (bare Si and bare Ge)", "at the two atoms of one dimer (bare Si and bare Si)"], "about": "Plane-wave PAW DFT on slabs in the DFT code, with no zero-point terms. A learned potential proposed the structures, r²SCAN+rVV10 converged them, and any other method is a single point on those. This sort of step missed our check against measurements. Against 3 measured activation energies of hydrides' and HCl's sticking on Si(001) and Ge(001), with zero-point terms added and the lowest of our mechanisms for each, r²SCAN+rVV10 was off by 0.33 eV on average (98% of their mean size), and too low in each. On the same structures the error was 0.26 eV (77%) in HSE06-D3(BJ), 0.21 eV (62%) in rev-vdW-DF2, 0.19 eV (57%) in RPBE. An apparent activation energy of sticking is only a rough measure of the saddle's energy from the gas. RPBE has no dispersion term, so can put a state that dispersion binds, as it does a large adsorbed molecule, far too high. The methods' agreement is therefore also counted without it."}], "members": [{"member": "at the two atoms of one dimer (bare Ge and bare Ge)", "r²SCAN+rVV10": 0.39, "HSE06-D3(BJ)": 0.39, "rev-vdW-DF2": 0.46, "RPBE": 0.7, "ωB97M-V on a cluster": 0.5}, {"member": "at the two atoms of one dimer (bare Si and bare Ge)", "r²SCAN+rVV10": 0.24, "HSE06-D3(BJ)": 0.23, "rev-vdW-DF2": 0.29, "RPBE": 0.55, "ωB97M-V": 0.29}, {"member": "at the two atoms of one dimer (bare Si and bare Si)", "r²SCAN+rVV10": 0.23, "HSE06-D3(BJ)": 0.21, "rev-vdW-DF2": 0.24, "RPBE": 0.47, "ωB97M-V": 0.24}], "agreement": {"margin": 0.03, "all methods but RPBE and ωB97M-V on a cluster": {"on_each_member's_sign": {"agree": 3, "disagree": 0}, "on_each_pair's_order": {"agree": 2, "disagree": 0, "too_close_to_tell": 1}}, "all methods": {"on_each_member's_sign": {"agree": 3, "disagree": 0}, "on_each_pair's_order": {"agree": 2, "disagree": 0, "too_close_to_tell": 1}}, "HSE06-D3(BJ) against r²SCAN+rVV10": {"on_each_member's_sign": {"agree": 3, "disagree": 0}, "on_each_pair's_order": {"agree": 2, "disagree": 0, "too_close_to_tell": 1}, "mean_difference": -0.01, "mean_absolute_difference_as_percent_of_the_mean_size": 3.5, "mean_absolute_difference_in_changes_between_members_as_percent_of_their_mean_size": 12.5}, "rev-vdW-DF2 against r²SCAN+rVV10": {"on_each_member's_sign": {"agree": 3, "disagree": 0}, "on_each_pair's_order": {"agree": 2, "disagree": 0, "too_close_to_tell": 1}, "mean_difference": 0.0433, "mean_absolute_difference_as_percent_of_the_mean_size": 15.1, "mean_absolute_difference_in_changes_between_members_as_percent_of_their_mean_size": 37.5}, "ωB97M-V against r²SCAN+rVV10": {"on_each_member's_sign": {"agree": 2, "disagree": 0}, "on_each_pair's_order": {"agree": 0, "disagree": 0, "too_close_to_tell": 1}, "mean_difference": 0.03, "mean_absolute_difference_as_percent_of_the_mean_size": 12.8, "mean_absolute_difference_in_changes_between_members_as_percent_of_their_mean_size": null}, "RPBE against r²SCAN+rVV10": {"on_each_member's_sign": {"agree": 3, "disagree": 0}, "on_each_pair's_order": {"agree": 2, "disagree": 0, "too_close_to_tell": 1}, "mean_difference": 0.287, "mean_absolute_difference_as_percent_of_the_mean_size": 100.0, "mean_absolute_difference_in_changes_between_members_as_percent_of_their_mean_size": 43.8}}}, {"quantity": "the saddle's energy from the gas, in eV", "methods_and_checks": [{"for": ["at the two atoms of one dimer (bare Ge and bare Ge)"], "about": "Plane-wave PAW DFT on slabs in the DFT code, with no zero-point terms. A learned potential proposed the structures, r²SCAN+rVV10 converged them, and any other method is a single point on those. This sort of step missed our check against measurements. Against 3 measured activation energies of hydrides' and HCl's sticking on Si(001) and Ge(001), with zero-point terms added and the lowest of our mechanisms for each, r²SCAN+rVV10 was off by 0.33 eV on average (98% of their mean size), and too low in each. On the same structures the error was 0.26 eV (77%) in HSE06-D3(BJ), 0.21 eV (62%) in rev-vdW-DF2, 0.19 eV (57%) in RPBE. An apparent activation energy of sticking is only a rough measure of the saddle's energy from the gas. RPBE has no dispersion term, so can put a state that dispersion binds, as it does a large adsorbed molecule, far too high. The methods' agreement is therefore also counted without it. A value “on a cluster” is a hybrid's on the slab, corrected to the named method on a cluster that is cut from it, and so isn't independent of that hybrid's."}, {"for": ["at the two atoms of one dimer (bare Si and bare Ge)", "at the two atoms of one dimer (bare Si and bare Si)"], "about": "Plane-wave PAW DFT on slabs in the DFT code, with no zero-point terms. A learned potential proposed the structures, r²SCAN+rVV10 converged them, and any other method is a single point on those. This sort of step missed our check against measurements. Against 3 measured activation energies of hydrides' and HCl's sticking on Si(001) and Ge(001), with zero-point terms added and the lowest of our mechanisms for each, r²SCAN+rVV10 was off by 0.33 eV on average (98% of their mean size), and too low in each. On the same structures the error was 0.26 eV (77%) in HSE06-D3(BJ), 0.21 eV (62%) in rev-vdW-DF2, 0.19 eV (57%) in RPBE. An apparent activation energy of sticking is only a rough measure of the saddle's energy from the gas. RPBE has no dispersion term, so can put a state that dispersion binds, as it does a large adsorbed molecule, far too high. The methods' agreement is therefore also counted without it."}], "members": [{"member": "at the two atoms of one dimer (bare Ge and bare Ge)", "r²SCAN+rVV10": -0.01, "HSE06-D3(BJ)": -0.15, "rev-vdW-DF2": 0.07, "RPBE": 0.7, "ωB97M-V on a cluster": -0.03}, {"member": "at the two atoms of one dimer (bare Si and bare Ge)", "r²SCAN+rVV10": -0.14, "HSE06-D3(BJ)": -0.31, "rev-vdW-DF2": -0.08, "RPBE": 0.55, "ωB97M-V": -0.22}, {"member": "at the two atoms of one dimer (bare Si and bare Si)", "r²SCAN+rVV10": -0.15, "HSE06-D3(BJ)": -0.35, "rev-vdW-DF2": -0.14, "RPBE": 0.47, "ωB97M-V": -0.25}], "agreement": {"margin": 0.03, "all methods but RPBE and ωB97M-V on a cluster": {"on_each_member's_sign": {"agree": 2, "disagree": 1}, "on_each_pair's_order": {"agree": 2, "disagree": 0, "too_close_to_tell": 1}}, "all methods": {"on_each_member's_sign": {"agree": 0, "disagree": 3}, "on_each_pair's_order": {"agree": 2, "disagree": 0, "too_close_to_tell": 1}}, "HSE06-D3(BJ) against r²SCAN+rVV10": {"on_each_member's_sign": {"agree": 2, "disagree": 0, "too_close_to_tell": 1}, "on_each_pair's_order": {"agree": 2, "disagree": 0, "too_close_to_tell": 1}, "mean_difference": -0.17, "mean_absolute_difference_as_percent_of_the_mean_size": 170.0, "mean_absolute_difference_in_changes_between_members_as_percent_of_their_mean_size": 42.9}, "rev-vdW-DF2 against r²SCAN+rVV10": {"on_each_member's_sign": {"agree": 2, "disagree": 0, "too_close_to_tell": 1}, "on_each_pair's_order": {"agree": 2, "disagree": 0, "too_close_to_tell": 1}, "mean_difference": 0.05, "mean_absolute_difference_as_percent_of_the_mean_size": 50.0, "mean_absolute_difference_in_changes_between_members_as_percent_of_their_mean_size": 50.0}, "ωB97M-V against r²SCAN+rVV10": {"on_each_member's_sign": {"agree": 2, "disagree": 0}, "on_each_pair's_order": {"agree": 0, "disagree": 0, "too_close_to_tell": 1}, "mean_difference": -0.09, "mean_absolute_difference_as_percent_of_the_mean_size": 62.1, "mean_absolute_difference_in_changes_between_members_as_percent_of_their_mean_size": null}, "RPBE against r²SCAN+rVV10": {"on_each_member's_sign": {"agree": 0, "disagree": 2, "too_close_to_tell": 1}, "on_each_pair's_order": {"agree": 2, "disagree": 0, "too_close_to_tell": 1}, "mean_difference": 0.673, "mean_absolute_difference_as_percent_of_the_mean_size": 673.3, "mean_absolute_difference_in_changes_between_members_as_percent_of_their_mean_size": 64.3}}}, {"quantity": "the adsorption energy, in eV", "methods_and_checks": [{"for": ["at the two atoms of one dimer (bare Ge and bare Ge)"], "about": "Plane-wave PAW DFT on slabs in the DFT code, with no zero-point terms. A learned potential proposed the structures, r²SCAN+rVV10 converged them, and any other method is a single point on those. This sort of step missed our check against measurements. Against 3 measured activation energies of hydrides' and HCl's sticking on Si(001) and Ge(001), with zero-point terms added and the lowest of our mechanisms for each, r²SCAN+rVV10 was off by 0.33 eV on average (98% of their mean size), and too low in each. On the same structures the error was 0.26 eV (77%) in HSE06-D3(BJ), 0.21 eV (62%) in rev-vdW-DF2, 0.19 eV (57%) in RPBE. An apparent activation energy of sticking is only a rough measure of the saddle's energy from the gas. RPBE has no dispersion term, so can put a state that dispersion binds, as it does a large adsorbed molecule, far too high. The methods' agreement is therefore also counted without it. A value “on a cluster” is a hybrid's on the slab, corrected to the named method on a cluster that is cut from it, and so isn't independent of that hybrid's."}, {"for": ["at the two atoms of one dimer (bare Si and bare Ge)", "at the two atoms of one dimer (bare Si and bare Si)"], "about": "Plane-wave PAW DFT on slabs in the DFT code, with no zero-point terms. A learned potential proposed the structures, r²SCAN+rVV10 converged them, and any other method is a single point on those. This sort of step missed our check against measurements. Against 3 measured activation energies of hydrides' and HCl's sticking on Si(001) and Ge(001), with zero-point terms added and the lowest of our mechanisms for each, r²SCAN+rVV10 was off by 0.33 eV on average (98% of their mean size), and too low in each. On the same structures the error was 0.26 eV (77%) in HSE06-D3(BJ), 0.21 eV (62%) in rev-vdW-DF2, 0.19 eV (57%) in RPBE. An apparent activation energy of sticking is only a rough measure of the saddle's energy from the gas. RPBE has no dispersion term, so can put a state that dispersion binds, as it does a large adsorbed molecule, far too high. The methods' agreement is therefore also counted without it."}], "members": [{"member": "at the two atoms of one dimer (bare Ge and bare Ge)", "r²SCAN+rVV10": -0.4, "HSE06-D3(BJ)": -0.54, "rev-vdW-DF2": -0.39, "RPBE": 0.15, "ωB97M-V on a cluster": -0.54}, {"member": "at the two atoms of one dimer (bare Si and bare Ge)", "r²SCAN+rVV10": -0.38, "HSE06-D3(BJ)": -0.54, "rev-vdW-DF2": -0.38, "RPBE": 0.16, "ωB97M-V": -0.51}, {"member": "at the two atoms of one dimer (bare Si and bare Si)", "r²SCAN+rVV10": -0.38, "HSE06-D3(BJ)": -0.56, "rev-vdW-DF2": -0.38, "RPBE": 0.3, "ωB97M-V": -0.48}], "agreement": {"margin": 0.03, "all methods but RPBE and ωB97M-V on a cluster": {"on_each_member's_sign": {"agree": 3, "disagree": 0}, "on_each_pair's_order": {"agree": 0, "disagree": 0, "too_close_to_tell": 3}}, "all methods": {"on_each_member's_sign": {"agree": 0, "disagree": 3}, "on_each_pair's_order": {"agree": 0, "disagree": 0, "too_close_to_tell": 3}}, "HSE06-D3(BJ) against r²SCAN+rVV10": {"on_each_member's_sign": {"agree": 3, "disagree": 0}, "on_each_pair's_order": {"agree": 0, "disagree": 0, "too_close_to_tell": 3}, "mean_difference": -0.16, "mean_absolute_difference_as_percent_of_the_mean_size": 41.4, "mean_absolute_difference_in_changes_between_members_as_percent_of_their_mean_size": null}, "rev-vdW-DF2 against r²SCAN+rVV10": {"on_each_member's_sign": {"agree": 3, "disagree": 0}, "on_each_pair's_order": {"agree": 0, "disagree": 0, "too_close_to_tell": 3}, "mean_difference": 0.00333, "mean_absolute_difference_as_percent_of_the_mean_size": 0.9, "mean_absolute_difference_in_changes_between_members_as_percent_of_their_mean_size": null}, "ωB97M-V against r²SCAN+rVV10": {"on_each_member's_sign": {"agree": 2, "disagree": 0}, "on_each_pair's_order": {"agree": 0, "disagree": 0, "too_close_to_tell": 1}, "mean_difference": -0.115, "mean_absolute_difference_as_percent_of_the_mean_size": 30.3, "mean_absolute_difference_in_changes_between_members_as_percent_of_their_mean_size": null}, "RPBE against r²SCAN+rVV10": {"on_each_member's_sign": {"agree": 0, "disagree": 3}, "on_each_pair's_order": {"agree": 0, "disagree": 0, "too_close_to_tell": 3}, "mean_difference": 0.59, "mean_absolute_difference_as_percent_of_the_mean_size": 152.6, "mean_absolute_difference_in_changes_between_members_as_percent_of_their_mean_size": null}}}, {"quantity": "the reaction energy, in eV", "methods_and_checks": [{"for": ["at the two atoms of one dimer (bare Ge and bare Ge)"], "about": "Plane-wave PAW DFT on slabs in the DFT code, with no zero-point terms. A learned potential proposed the structures, r²SCAN+rVV10 converged them, and any other method is a single point on those. This sort of step missed our check against measurements. Against 3 measured activation energies of hydrides' and HCl's sticking on Si(001) and Ge(001), with zero-point terms added and the lowest of our mechanisms for each, r²SCAN+rVV10 was off by 0.33 eV on average (98% of their mean size), and too low in each. On the same structures the error was 0.26 eV (77%) in HSE06-D3(BJ), 0.21 eV (62%) in rev-vdW-DF2, 0.19 eV (57%) in RPBE. An apparent activation energy of sticking is only a rough measure of the saddle's energy from the gas. RPBE has no dispersion term, so can put a state that dispersion binds, as it does a large adsorbed molecule, far too high. The methods' agreement is therefore also counted without it. A value “on a cluster” is a hybrid's on the slab, corrected to the named method on a cluster that is cut from it, and so isn't independent of that hybrid's."}, {"for": ["at the two atoms of one dimer (bare Si and bare Ge)", "at the two atoms of one dimer (bare Si and bare Si)"], "about": "Plane-wave PAW DFT on slabs in the DFT code, with no zero-point terms. A learned potential proposed the structures, r²SCAN+rVV10 converged them, and any other method is a single point on those. This sort of step missed our check against measurements. Against 3 measured activation energies of hydrides' and HCl's sticking on Si(001) and Ge(001), with zero-point terms added and the lowest of our mechanisms for each, r²SCAN+rVV10 was off by 0.33 eV on average (98% of their mean size), and too low in each. On the same structures the error was 0.26 eV (77%) in HSE06-D3(BJ), 0.21 eV (62%) in rev-vdW-DF2, 0.19 eV (57%) in RPBE. An apparent activation energy of sticking is only a rough measure of the saddle's energy from the gas. RPBE has no dispersion term, so can put a state that dispersion binds, as it does a large adsorbed molecule, far too high. The methods' agreement is therefore also counted without it."}], "members": [{"member": "at the two atoms of one dimer (bare Ge and bare Ge)", "r²SCAN+rVV10": -1.75, "HSE06-D3(BJ)": -2.0, "rev-vdW-DF2": -1.49, "RPBE": -0.67}, {"member": "at the two atoms of one dimer (bare Si and bare Ge)", "note": "In RPBE another of its products lies lower.", "r²SCAN+rVV10": -2.22, "HSE06-D3(BJ)": -2.45, "rev-vdW-DF2": -1.98, "RPBE": -1.14, "ωB97M-V": -2.41}, {"member": "at the two atoms of one dimer (bare Si and bare Si)", "r²SCAN+rVV10": -2.45, "HSE06-D3(BJ)": -2.67, "rev-vdW-DF2": -2.27, "RPBE": -1.54, "ωB97M-V": -2.6}], "agreement": {"margin": 0.03, "all methods but RPBE": {"on_each_member's_sign": {"agree": 3, "disagree": 0}, "on_each_pair's_order": {"agree": 3, "disagree": 0}}, "all methods": {"on_each_member's_sign": {"agree": 3, "disagree": 0}, "on_each_pair's_order": {"agree": 3, "disagree": 0}}, "HSE06-D3(BJ) against r²SCAN+rVV10": {"on_each_member's_sign": {"agree": 3, "disagree": 0}, "on_each_pair's_order": {"agree": 3, "disagree": 0}, "mean_difference": -0.233, "mean_absolute_difference_as_percent_of_the_mean_size": 10.9, "mean_absolute_difference_in_changes_between_members_as_percent_of_their_mean_size": 4.3}, "rev-vdW-DF2 against r²SCAN+rVV10": {"on_each_member's_sign": {"agree": 3, "disagree": 0}, "on_each_pair's_order": {"agree": 3, "disagree": 0}, "mean_difference": 0.227, "mean_absolute_difference_as_percent_of_the_mean_size": 10.6, "mean_absolute_difference_in_changes_between_members_as_percent_of_their_mean_size": 11.4}, "ωB97M-V against r²SCAN+rVV10": {"on_each_member's_sign": {"agree": 2, "disagree": 0}, "on_each_pair's_order": {"agree": 1, "disagree": 0}, "mean_difference": -0.17, "mean_absolute_difference_as_percent_of_the_mean_size": 7.3, "mean_absolute_difference_in_changes_between_members_as_percent_of_their_mean_size": 17.4}, "RPBE against r²SCAN+rVV10": {"on_each_member's_sign": {"agree": 3, "disagree": 0}, "on_each_pair's_order": {"agree": 3, "disagree": 0}, "mean_difference": 1.02, "mean_absolute_difference_as_percent_of_the_mean_size": 47.8, "mean_absolute_difference_in_changes_between_members_as_percent_of_their_mean_size": 24.3}}}]}